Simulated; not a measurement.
{"formula": "AlN", "space_group": "P6_3mc", "property": "Seebeck coefficient against doping and temperature", "of": {"carriers": "holes"}, "method": {"name": "Boltzmann equation at a constant relaxation time, on HSE06's bands with spin–orbit coupling, as our own script fitted them to its levels and r²SCAN's", "program": "The DFT code and BoltzTraP2 26.3.1", "known_error": "In our only tests with gaps over 1 eV in r²SCAN, on three oxides and TiCoSb, whose gaps reach 2.2 eV, it fell short of all 14 measured coefficients, typically by a third."}, "notes": ["BoltzTraP2 interpolated the bands from 136 k-points that symmetry leaves distinct, and misses further points near the edges by about 1 meV.", "Each mass is that of one parabolic band with as many holes and the same conductivity or Seebeck coefficient.", "The values without an axis are for grains of all orientations side by side.", "While one sign of carrier conducts, the coefficient depends on how the relaxation time changes with energy, and not on its length. The second set of values has scattering in proportion to the density of states, which in doped crystals missed measurements by more, nearly always falling short, and sometimes had the wrong sign.", "Doping only moves the Fermi level in the static crystal's bands, which is crude at 10²¹ per cm³. Phonon drag and polarons are left out, and whether the crystal can be so doped or so heated isn't calculated.", "The remaining notes are on the crystal's structure and ground state.", "The gap in r²SCAN is typically 20 to 30% too narrow, by our tests."], "caution": "Some of these results are doubtful; see the notes after them.", "structure": {"cell": {"a": 3.107, "c": 4.978}, "sites": [["Al", "2b", "1/3", "2/3", 0], ["N", "2b", "1/3", "2/3", 0.3816]], "relaxed_in": "r²SCAN", "starting_structure": "a measured one from the Crystallography Open Database"}, "values": {"net_doping_per_cm3": [1e+18, 1e+19, 1e+20, 1e+21], "seebeck_coefficient_microvolt_per_K": {"300 K": [545, 348, 164, 52], "600 K": [647, 449, 258, 121], "900 K": [732, 534, 341, 185]}, "seebeck_coefficient_with_scattering_by_density_of_states_microvolt_per_K": {"300 K": [490, 295, 118, -5], "600 K": [580, 382, 190, 31], "900 K": [639, 441, 246, 76]}, "seebeck_coefficient_by_axis_microvolt_per_K": {"a": {"300 K": [573, 376, 192, 81], "600 K": [698, 501, 310, 168], "900 K": [794, 596, 402, 232]}, "c": {"300 K": [539, 342, 157, 37], "600 K": [630, 432, 239, 93], "900 K": [701, 503, 309, 150]}}, "conductivity_over_relaxation_time_1e18_per_ohm_m_s": {"300 K": [0.029, 0.29, 2.7, 18], "600 K": [0.023, 0.23, 2.2, 17], "900 K": [0.019, 0.19, 1.9, 16]}, "conductivity_over_relaxation_time_by_axis_1e18_per_ohm_m_s": {"a": {"300 K": [0.0081, 0.082, 0.84, 9.1], "600 K": [0.0088, 0.088, 0.89, 9.5], "900 K": [0.0094, 0.095, 0.95, 10]}, "c": {"300 K": [0.072, 0.71, 6.5, 35], "600 K": [0.052, 0.52, 4.9, 31], "900 K": [0.038, 0.38, 3.7, 27]}}, "fermi_level_below_the_valence_band_top_eV": {"300 K": [-0.1, -0.04, 0.03, 0.19], "600 K": [-0.27, -0.15, -0.02, 0.16], "900 K": [-0.46, -0.28, -0.1, 0.12]}, "conductivity_mass_in_electron_masses": {"300 K": [0.96, 0.96, 1.0, 1.6], "600 K": [1.2, 1.2, 1.3, 1.7], "900 K": [1.5, 1.5, 1.5, 1.8]}, "seebeck_mass_in_electron_masses": {"300 K": [1.5, 1.5, 1.5, 1.7], "600 K": [1.6, 1.6, 1.7, 2.3], "900 K": [2.1, 2.1, 2.2, 2.8]}, "highest_power_factor_over_relaxation_time_1e10_W_per_m_K2_s": {"300 K": 7.4, "600 K": 25, "900 K": 54}, "doping_at_that_power_factor_per_cm3": {"300 K": 1e+20, "600 K": 1e+21, "900 K": 1e+21}, "seebeck_coefficient_at_that_power_factor_microvolt_per_K": {"300 K": 153, "600 K": 121, "900 K": 185}, "gap_of_these_bands_eV": 5.6}, "ground_state": {"method": "r²SCAN", "program": "dft", "energy_above_hull_meV_per_atom": 0, "magnetic_order": "none"}, "notes_on_the_results": {"notes": ["The bands are r²SCAN's, corrected by a fit to HSE06's own levels at 69 k-points. Near the edges the fit misses a point that is left out of it by about 1 meV, on average.", "The bands have a gap of 5.60 eV, against a gap of 4.88 eV in r²SCAN with spin–orbit coupling.", "Within 0.3 eV of their top, the valence bands have maxima at Γ (one valley) and at Γ (one valley, shared by 2 bands, 0.23 eV lower).", "The highest power factor is sought among the dopings of 10¹⁷ to 10²¹ per cm³ that give the coefficient the carriers' own sign, and leave the Fermi level within 0.5 eV of the gap. At 600 and 900 K it is still rising at one of those limits.", "The remaining notes are on the crystal's structure and ground state.", "Only estimates put some other structures of this formula higher, so one may still be lower. They rest partly on a stored DFT result in the DFT code's r²SCAN, and partly on structures that a learned potential relaxed, and DFT didn't."]}, "run_times": {"this_property": ["r²SCAN+SOC single point with band energies, 4 runs (4 atoms, 320 k-points): from 6 s (bands at 18 k-points) to 10 s (bands at 95 k-points) on 4 vCPUs, summing to 31 s.", "Gaussian-process model of a hybrid's correction to the bands, 3 runs: 1 to 2 s each on 4 vCPUs (AMD EPYC), summing to 4 s.", "HSE06+SOC single point with band energies, 2 runs (4 atoms, 144 k-points, light settings): 85 s (bands at 20 k-points) and 1.8 min (bands at 28 k-points) on 16 vCPUs (AMD EPYC).", "BoltzTraP2, band interpolation and Boltzmann transport (4 atoms, 14 bands, 136 irreducible k-points): 14 s on 4 vCPUs (AMD EPYC).", "BoltzTraP2, band interpolation and search for valleys (4 atoms, 14 bands, 136 irreducible k-points): 6 s on 4 vCPUs (AMD EPYC).", "Together these used 55 vCPU-minutes."]}}